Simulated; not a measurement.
{"formula": "HfZrON2", "space_group": "I4mm", "property": "Seebeck coefficient against doping and temperature", "of": {"carriers": "electrons"}, "method": {"name": "Boltzmann equation at a constant relaxation time, on HSE06's bands with spin–orbit coupling, as our own script fitted them to its levels and r²SCAN's", "program": "The DFT code and BoltzTraP2 26.3.1", "known_error": "In our only tests with gaps over 1 eV in r²SCAN, on three oxides and TiCoSb, whose gaps reach 2.2 eV, it fell short of all 14 measured coefficients, typically by a third."}, "notes": ["BoltzTraP2 interpolated the bands from 490 k-points that symmetry leaves distinct, and misses further points near the edges by about 1 meV.", "Each mass is that of one parabolic band with as many electrons and the same conductivity or Seebeck coefficient.", "While one sign of carrier conducts, the coefficient depends on how the relaxation time changes with energy, and not on its length. The second set of values has scattering in proportion to the density of states, which in doped crystals missed measurements by more, nearly always falling short, and sometimes had the wrong sign.", "The highest power factor is sought among the dopings of 10¹⁷ to 10²¹ per cm³ that give the coefficient the carriers' own sign, and leave the Fermi level within 0.5 eV of the gap.", "Doping only moves the Fermi level in the static crystal's bands, which is crude at 10²¹ per cm³. Phonon drag and polarons are left out, and whether the crystal can be so doped or so heated isn't calculated.", "The remaining notes are on the crystal's structure and ground state.", "The gap in r²SCAN is typically 20 to 30% too narrow, by our tests."], "caution": "Some of these results are doubtful; see the notes after them.", "structure": {"cell": {"a": 4.001, "c": 10.955}, "sites": [["Hf", "2a", 0, 0, 0], ["Zr", "2a", 0, 0, 0.3565], ["O", "2a", 0, 0, 0.1773], ["N", "4b", 0, 0.5, 0.4302]], "relaxed_in": "r²SCAN", "starting_structure": "a calculated one from the Open Quantum Materials Database"}, "values": {"net_doping_per_cm3": [1e+18, 1e+19, 1e+20, 1e+21], "seebeck_coefficient_microvolt_per_K": {"300 K": [-496, -299, -112, -14], "600 K": [-563, -364, -169, -28], "900 K": [-599, -401, -204, -42]}, "seebeck_coefficient_with_scattering_by_density_of_states_microvolt_per_K": {"300 K": [-464, -272, -105, -9], "600 K": [-548, -350, -160, -20], "900 K": [-587, -389, -194, -30]}, "seebeck_coefficient_by_axis_microvolt_per_K": {"a": {"300 K": [-496, -299, -112, -14], "600 K": [-563, -365, -169, -28], "900 K": [-599, -401, -204, -42]}, "c": {"300 K": [-413, -214, -24, -1], "600 K": [-469, -270, -71, -19], "900 K": [-502, -304, -104, -228]}}, "conductivity_over_relaxation_time_1e18_per_ohm_m_s": {"300 K": [0.076, 0.76, 7.4, 58], "600 K": [0.073, 0.73, 7.2, 58], "900 K": [0.071, 0.7, 6.9, 57]}, "conductivity_over_relaxation_time_by_axis_1e18_per_ohm_m_s": {"a": {"300 K": [0.11, 1.1, 11, 87], "600 K": [0.11, 1.1, 11, 87], "900 K": [0.11, 1.1, 10, 86]}, "c": {"300 K": [0.00052, 0.0048, 0.021, 0.01], "600 K": [0.00025, 0.0023, 0.014, 0.011], "900 K": [0.00015, 0.0015, 0.01, 0.018]}}, "fermi_level_above_the_conduction_band_bottom_eV": {"300 K": [-0.08, -0.02, 0.07, 0.48], "600 K": [-0.22, -0.1, 0.04, 0.48], "900 K": [-0.37, -0.19, 0.01, 0.48]}, "conductivity_mass_in_electron_masses": {"300 K": [0.37, 0.37, 0.38, 0.48], "600 K": [0.39, 0.39, 0.39, 0.49], "900 K": [0.4, 0.4, 0.41, 0.49]}, "seebeck_mass_in_electron_masses": {"300 K": [1.0, 1.0, 0.89, 0.46], "600 K": [0.86, 0.85, 0.79, 0.46], "900 K": [0.76, 0.75, 0.71, 0.47]}, "highest_power_factor_over_relaxation_time_1e10_W_per_m_K2_s": {"300 K": 10, "600 K": 20, "900 K": 30}, "doping_at_that_power_factor_per_cm3": {"300 K": 5e+19, "600 K": 1e+20, "900 K": 2e+20}, "seebeck_coefficient_at_that_power_factor_microvolt_per_K": {"300 K": -163, "600 K": -169, "900 K": -169}, "gap_of_these_bands_eV": 2.84}, "ground_state": {"method": "r²SCAN", "program": "dft", "energy_above_hull_meV_per_atom": 50, "magnetic_order": "none"}, "notes_on_the_results": {"notes": ["The bands are r²SCAN's, corrected by a fit to HSE06's own levels at 60 k-points. Near the edges the fit misses a point that is left out of it by about 2 meV, on average.", "The bands have a gap of 2.84 eV, against a gap of 2.18 eV in r²SCAN with spin–orbit coupling.", "Within 0.3 eV of their bottom, the conduction bands have minima at Γ (one valley).", "The values without an axis are for grains of all orientations side by side. It can conduct under 5% as well along c as it does at best, so the coefficient there is of little use.", "The remaining notes are on the crystal's structure and ground state.", "The crystal's relaxation began in space group Cm with 5 atoms in the primitive cell, and ended within 0.03 Å of the higher symmetry of space group I4mm."]}, "run_times": {"this_property": ["r²SCAN+SOC single point with band energies, 4 runs (5 atoms, 128 k-points): from 8 s (bands at 12 k-points) to 13 s (bands at 9 k-points) on 4 vCPUs, summing to 47 s.", "r²SCAN+SOC single point with band energies, 3 runs (5 atoms, 128 k-points): from 10 s (bands at 126 k-points) to 16 s (bands at 208 k-points) on 16 vCPUs (AMD EPYC), summing to 36 s.", "Gaussian-process model of a hybrid's correction to the bands, 3 runs: 2 s each on 4 vCPUs (AMD EPYC), summing to 6 s.", "HSE06+SOC single point with band energies, 2 runs (5 atoms, 75 k-points, light settings): 42 s (bands at 28 k-points) and 46 s (bands at 20 k-points) on 16 vCPUs (AMD EPYC).", "BoltzTraP2, band interpolation and Boltzmann transport (5 atoms, 8 bands, 490 irreducible k-points): 5 s on 4 vCPUs (AMD EPYC).", "BoltzTraP2, band interpolation and search for valleys (5 atoms, 8 bands, 490 irreducible k-points): 4 s on 4 vCPUs (AMD EPYC).", "Together these used 37 vCPU-minutes."]}}